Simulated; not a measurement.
{"formula": "C14H18Br2N2O2", "space_group": "P2_1/c", "property": "refractive index and optical absorption", "method": {"name": "r²SCAN+rVV10 by independent particles, moved to HSE06's gap, without excitons, local fields, phonons or spin–orbit coupling", "program": "dft", "known_error": "In our tests on three crystals of molecules or rare-gas atoms the refractive index was 6 to 9% too high, partly because their relaxed cells are denser than the measured ones."}, "notes": ["Local fields, which are strong in a molecule or a molecular ion, would lower the index most along its bonds, and can halve the birefringence, though they hardly changed a carbonate's.", "The onsets rest on HSE06's gap, which is too narrow in such crystals, and leave out excitons, which lower a real edge and so take back much of that error, or reverse it. In our two tests, that gap lay 0.3 and 0.4 eV above the measured edge of absorption.", "Coordinates of k are in the reciprocal axes of the conventional cell.", "The remaining notes are on the crystal's structure and ground state.", "In a crystal of molecules, the gap in r²SCAN+rVV10 was typically 35 to 45% narrower than by G₀W₀ in our tests."], "structure": {"cell": {"a": 13.785, "b": 6.329, "c": 9.128, "beta": 105.69}, "sites": [["C", "4e", 0.0189, 0.1974, 0.0708], ["C", "4e", 0.0593, 0.5724, 0.41], ["C", "4e", 0.0793, 0.1248, 0.9807], ["C", "4e", 0.2201, 0.1244, 0.5578], ["C", "4e", 0.2973, 0.5302, 0.8552], ["C", "4e", 0.3149, 0.0485, 0.5165], ["C", "4e", 0.3718, 0.61, 0.1303], ["H", "4e", 0.0321, 0.1492, 0.6243], ["H", "4e", 0.1059, 0.6282, 0.3395], ["H", "4e", 0.1861, 0.1902, 0.8682], ["H", "4e", 0.2539, 0.6772, 0.8424], ["H", "4e", 0.2573, 0.0821, 0.2699], ["H", "4e", 0.3264, 0.7537, 0.1175], ["H", "4e", 0.3696, 0.5655, 0.834], ["H", "4e", 0.3849, 0.5532, 0.2465], ["H", "4e", 0.4432, 0.649, 0.1074], ["O", "4e", 0.2021, 0.0647, 0.6759], ["N", "4e", 0.1609, 0.2404, 0.9574], ["Br", "4e", 0.4025, 0.1894, 0.039]], "relaxed_in": "r²SCAN+rVV10", "starting_structure": "a measured one from the Crystallography Open Database"}, "values": {"refractive_index_at_long_wavelengths": 1.75, "electronic_permittivity": 3.05, "refractive_index_at_589_nm": 1.8, "refractive_index_at_589_nm_by_polarisation": {"nearly perpendicular to the ab plane": 1.68, "along b": 1.84, "at 7° from a": 1.87}, "birefringence_at_long_wavelengths": 0.16, "birefringence_at_589_nm": 0.196, "abbe_number": 18, "onset_of_direct_absorption_at_1_per_μm_eV": 3.73, "onset_above_band_gap_eV": 0.01, "onset_of_direct_absorption_at_10_per_μm_eV": 3.76, "direct_absorption_at_589_nm_per_μm": 0, "efficiency_of_an_ideal_solar_cell_0.5_μm_thick_by_direct_absorption_percent": 0.5}, "ground_state": {"method": "r²SCAN+rVV10", "program": "dft", "energy_above_hull_meV_per_atom": 199, "magnetic_order": "none"}, "notes_on_the_results": {"notes": ["Every transition is moved up by 0.78 eV, which makes the least direct gap 3.73 eV, as in HSE06. That is also its band gap, to within 0.02 eV.", "The transition across r²SCAN+rVV10's least direct gap, at the zone-boundary point k = (0.5, 0, 0), is weak: its Kane energy 2|p|²/m is 0.24 eV, as a mean over polarisations. The first transition at that point whose mean Kane energy is 1 eV or more lies 1.57 eV higher. But absorption is strong just above that gap, so the transition across the least direct gap doesn't describe the edge.", "Some polarisation reaches 1 per μm at 3.73 eV, and at 4.78 eV all of them do, a spread of 1.05 eV. The first polarisation lies along b and the last at 48° from a, 90° apart.", "Up to 11 eV, the mean ε₂, smoothed by 0.1 eV, has 7 peaks, of which the lowest in energy and the most prominent are 2.6 at 3.9 eV, 1.6 at 5.3 eV, 2.8 at 6.7 eV and 1.9 at 8.2 eV.", "The remaining notes are on the crystal's structure and ground state.", "Its volume ends 7% smaller than in the measured structure from which it began. The calculation leaves out thermal and zero-point expansion."]}, "run_times": {"this_property": ["HSE06 single point with band energies (76 atoms, 12 k-points, bands at 8 k-points): 35 s on 32 vCPUs (Intel Xeon).", "r²SCAN+rVV10 single point with independent-particle optics (76 atoms, 24 k-points, 12-point k-mesh for the optics, 295 bands, k·p interpolation between the k-points): 63 s on 16 vCPUs (AMD EPYC).", "r²SCAN+rVV10 single point with independent-particle optics (76 atoms, 24 k-points, 1 k-point for the optics, 107 empty bands): 37 s on 16 vCPUs (Intel Xeon).", "Together these used 45 vCPU-minutes."]}}